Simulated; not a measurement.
{"formula": "La2NCl3", "space_group": "Ibam", "property": "Seebeck coefficient against doping and temperature", "of": {"carriers": "electrons"}, "method": {"name": "Boltzmann equation at a constant relaxation time, on HSE06's bands with spin–orbit coupling, as our own script fitted them to its levels and r²SCAN's", "program": "The DFT code and BoltzTraP2 26.3.1", "known_error": "In our only tests with gaps over 1 eV in r²SCAN, on three oxides and TiCoSb, whose gaps reach 2.2 eV, it fell short of all 14 measured coefficients, typically by a third."}, "notes": ["BoltzTraP2 interpolated the bands from 129 k-points that symmetry leaves distinct, and misses further points near the edges by about 3 meV.", "Each mass is that of one parabolic band with as many electrons and the same conductivity or Seebeck coefficient.", "The values without an axis are for grains of all orientations side by side.", "While one sign of carrier conducts, the coefficient depends on how the relaxation time changes with energy, and not on its length. The second set of values has scattering in proportion to the density of states, which in doped crystals missed measurements by more, nearly always falling short, and sometimes had the wrong sign.", "Doping only moves the Fermi level in the static crystal's bands, which is crude at 10²¹ per cm³. Phonon drag and polarons are left out, and whether the crystal can be so doped or so heated isn't calculated.", "The remaining notes are on the crystal's structure and ground state.", "The gap of a halide in r²SCAN is typically 25 to 35% too narrow, by our tests."], "caution": "The crystal's structure or ground state is in some doubt; see the notes after the results.", "structure": {"cell": {"a": 6.946, "b": 13.829, "c": 6.171}, "sites": [["La", "8j", 0.177, 0.0937, 0], ["N", "4a", 0, 0, 0.25], ["Cl", "4b", 0.5, 0, 0.25], ["Cl", "8j", 0.1886, 0.8031, 0]], "relaxed_in": "r²SCAN", "starting_structure": "a calculated one from the Materials Project"}, "values": {"net_doping_per_cm3": [1e+18, 1e+19, 1e+20, 1e+21], "seebeck_coefficient_microvolt_per_K": {"300 K": [-546, -349, -164, -69], "600 K": [-652, -455, -264, -108], "900 K": [-709, -511, -315, -134]}, "seebeck_coefficient_with_scattering_by_density_of_states_microvolt_per_K": {"300 K": [-498, -301, -116, -32], "600 K": [-579, -381, -189, -54], "900 K": [-635, -437, -242, -77]}, "seebeck_coefficient_by_axis_microvolt_per_K": {"a": {"300 K": [-544, -347, -162, -56], "600 K": [-640, -442, -250, -91], "900 K": [-692, -494, -298, -116]}, "b": {"300 K": [-537, -340, -152, -42], "600 K": [-623, -425, -232, -79], "900 K": [-676, -478, -283, -109]}, "c": {"300 K": [-568, -372, -195, -106], "600 K": [-724, -527, -335, -149], "900 K": [-770, -571, -373, -171]}}, "conductivity_over_relaxation_time_1e18_per_ohm_m_s": {"300 K": [0.026, 0.26, 2.6, 23], "600 K": [0.025, 0.25, 2.4, 22], "900 K": [0.022, 0.22, 2.2, 19]}, "conductivity_over_relaxation_time_by_axis_1e18_per_ohm_m_s": {"a": {"300 K": [0.055, 0.55, 5.5, 42], "600 K": [0.049, 0.49, 4.8, 37], "900 K": [0.041, 0.41, 4.0, 31]}, "b": {"300 K": [0.014, 0.14, 1.4, 7.9], "600 K": [0.012, 0.12, 1.1, 7.1], "900 K": [0.0089, 0.088, 0.85, 6.1]}, "c": {"300 K": [0.0093, 0.094, 0.99, 20], "600 K": [0.013, 0.13, 1.4, 20], "900 K": [0.016, 0.16, 1.7, 19]}}, "fermi_level_above_the_conduction_band_bottom_eV": {"300 K": [-0.1, -0.04, 0.04, 0.19], "600 K": [-0.26, -0.14, -0.01, 0.18], "900 K": [-0.44, -0.27, -0.08, 0.15]}, "conductivity_mass_in_electron_masses": {"300 K": [1.1, 1.1, 1.1, 1.2], "600 K": [1.1, 1.1, 1.2, 1.3], "900 K": [1.3, 1.3, 1.3, 1.5]}, "seebeck_mass_in_electron_masses": {"300 K": [1.5, 1.5, 1.5, 2.4], "600 K": [1.7, 1.7, 1.8, 2.0], "900 K": [1.8, 1.8, 1.8, 1.7]}, "highest_power_factor_over_relaxation_time_1e10_W_per_m_K2_s": {"300 K": 11, "600 K": 26, "900 K": 36}, "doping_at_that_power_factor_per_cm3": {"300 K": 9e+20, "600 K": 7e+20, "900 K": 6e+20}, "seebeck_coefficient_at_that_power_factor_microvolt_per_K": {"300 K": -74, "600 K": -134, "900 K": -169}, "with_a_coefficient_of_at_least_100_microvolt_per_K": {"highest_power_factor_over_relaxation_time_1e10_W_per_m_K2_s": {"300 K": 8.4}, "doping_at_that_power_factor_per_cm3": {"300 K": 3e+20}, "seebeck_coefficient_at_that_power_factor_microvolt_per_K": {"300 K": -101}}, "gap_of_these_bands_eV": 4.46}, "ground_state": {"method": "r²SCAN", "program": "dft", "energy_above_hull_meV_per_atom": 0, "magnetic_order": "none"}, "notes_on_the_results": {"notes": ["The bands are r²SCAN's, corrected by a fit to HSE06's own levels at 52 k-points. Near the edges the fit misses a point that is left out of it by about 10 meV, on average.", "The bands have a gap of 4.46 eV, against a gap of 3.76 eV in r²SCAN with spin–orbit coupling. HSE06 places f bands only roughly, so these results would be unreliable if the narrow f bands of La lay near a band edge, which this calculation doesn't tell.", "Within 0.3 eV of their bottom, the conduction bands have minima at Γ (one valley).", "The highest power factor is sought among the dopings of 10¹⁷ to 10²¹ per cm³ that give the coefficient the carriers' own sign, and leave the Fermi level within 0.5 eV of the gap. At 300 K its coefficient is under 100 μV/K in size, so the carriers' own conduction of heat would leave a poor thermoelectric.", "The remaining notes are on the crystal's structure and ground state.", "Learned potentials relaxed some other structures of this formula and put them higher, and DFT didn't calculate them, so one may still be lower."]}, "run_times": {"this_property": ["r²SCAN+SOC single point with band energies, 6 runs (12 atoms, 32 k-points): from 10 s (bands at 5 k-points) to 58 s (bands at 80 k-points) on 16 vCPUs (Intel Xeon), summing to 2.4 min.", "Gaussian-process model of a hybrid's correction to the bands, 4 runs: 1 to 2 s each on 4 vCPUs, summing to 5 s.", "HSE06+SOC single point with band energies, 3 runs (12 atoms, 16 k-points, light settings): from 2.2 min (bands at 14 k-points) to 2.9 min (bands at 18 k-points) on 16 vCPUs (Intel Xeon), summing to 7.8 min.", "BoltzTraP2, band interpolation and Boltzmann transport (12 atoms, 12 bands, 129 irreducible k-points): 4 s on 4 vCPUs (AMD EPYC).", "BoltzTraP2, band interpolation and search for valleys (12 atoms, 12 bands, 129 irreducible k-points): 2 s on 4 vCPUs (AMD EPYC).", "Together these used 2.8 vCPU-hours."]}}